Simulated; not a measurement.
{"formula": "Ba2Ca3Al5Sn", "space_group": "P-6m2", "property": "orbital make-up of the electronic states", "method": {"name": "r²SCAN, with Löwdin's projections of the states", "program": "our DFT code", "known_error": "In our tests on 61 crystals, our DFT code and VASP agreed within 0.05 eV on a centre and 1 point on a share nine times in ten, but another choice of orbitals often changes a share by 10 to 60% of itself, and typically moves a centre by 0.1 eV, or by 0.3 for an early metal's d and 0.7 for a metal's p."}, "notes": ["Our DFT code projects the states on free atoms' orbitals, made orthogonal by Löwdin's method, and our own script averages over energy, so counts and shares are approximate.", "A shell's centre is the mean energy of the middle 80% of its filled states, over all its element's atoms, and its marks are the means around their 10% and 90% points. Its count includes its share of the bonds, so a formally empty shell has one too.", "Energies are from the Fermi level, and states are counted down to −17 eV. A shell may have gaps between its marks, so its centre is a mean and needn't be a level. Weight in a distant band can pull a mark far out, and the centre too.", "Densities of states are of both spins, and are converged to about 5%, except beside narrow peaks and in dips. Those at the Fermi level are averaged over about 0.1 eV, so beside a steep edge they take in its tail.", "The rest of the states lies in shells that aren't named, such as most elements' outer s, or in no orbital, as between the atoms. Most metals' empty p shells aren't projected on, so their neighbours' counts and shares take in part of that weight.", "The empty d shells of Ba and Ca are projected on for the shares, and not for the counts.", "The d shells of Ba and Ca are wide enough to take in part of the neighbours' states, so their weight at the Fermi level can be too high.", "These states are calculated without spin–orbit coupling, which would split Ba 5p and Sn 5p."], "values": {"filled_shells": {"Ba 5p": {"electrons_per_atom": 6.0, "centre_eV": -14.18, "lower_mark_eV": -14.3, "upper_mark_eV": -14.1}, "Al 3p": {"electrons_per_atom": 2.7, "centre_eV": -2.53, "lower_mark_eV": -6.5, "upper_mark_eV": -0.6}, "Sn 5s": {"electrons_per_atom": 1.7, "centre_eV": -6.78, "lower_mark_eV": -7.0, "upper_mark_eV": -5.8}, "Sn 5p": {"electrons_per_atom": 4.2, "centre_eV": -1.32, "lower_mark_eV": -2.3, "upper_mark_eV": -0.6}}, "states_at_the_fermi_level_per_eV_per_atom": 0.26, "mean_states_per_eV_per_atom_in_ranges_from_the_fermi_level": {"−1.5 to 0 eV": 0.55, "−0.3 to 0 eV": 0.27, "0 to 0.3 eV": 0.32, "0 to 1.5 eV": 0.55}, "shares_at_the_fermi_level_percent": {"Al 3p": 47, "Ca 3d": 25, "Ba 5d": 11, "Sn 5p": 7, "the rest": 11}, "states_at_the_fermi_level_per_eV_per_atom_of_its_element": {"Ba 5d": 0.15, "Ca 3d": 0.24, "Al 3p": 0.27, "Sn 5s": 0.01, "Sn 5p": 0.2}}, "structure": {"cell": {"a": 5.752, "c": 10.769}, "sites": [["Ba", "2g", 0, 0, 0.1928], ["Ca", "1c", "1/3", "2/3", 0], ["Ca", "2i", "2/3", "1/3", 0.3364], ["Al", "2h", "1/3", "2/3", 0.3086], ["Al", "3k", 0.1604, 0.8396, 0.5], ["Sn", "1e", "2/3", "1/3", 0]], "relaxed_in": "r²SCAN", "starting_structure": "a calculated one from the Open Quantum Materials Database"}, "ground_state": {"method": "r²SCAN", "program": "our DFT code", "energy_above_hull_meV_per_atom": 25, "magnetic_order": "none"}, "notes_on_the_results": {"notes": ["Within 1.5 eV of the Fermi level the density of states, per eV and atom and averaged over about 0.1 eV, is highest (0.92) at −1.40 eV. It stays above half of that from −2.03 to −0.48 eV, which reaches beyond those 1.5 eV. Within 1.5 eV of the Fermi level it is lowest (0.24) at −0.05 eV."]}, "run_times": {"this_property": ["Our DFT code, r²SCAN single point with density of states, 2 runs (11 atoms, 196 k-points, 1,014-point k-mesh for the density of states): 23 to 25 s each on 16 vCPUs (AMD EPYC).", "Of these, the runs added for the analysis of the shells (methods run: r²SCAN) used 6.1 vCPU-minutes.", "Of these, the runs added for the analysis of the Fermi level (methods run: r²SCAN) used 6.7 vCPU-minutes.", "A calculation may also rest on runs that weren't added for it."]}}